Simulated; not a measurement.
{"formula": "C4H8K2N4NiO10", "space_group": "P2_1/c", "property": "electric field gradients and quadrupole couplings", "method": {"name": "r²SCAN+U+rVV10 (U = 2.4 eV on Ni)", "program": "our DFT code", "known_error": "In our tests on 74 crystals, none a known magnet or with a U, 83 quadrupole couplings lay typically 10% from the measured ones, but small ones can be far off, and in four salts with nearly degenerate d orbitals Fe's Mössbauer splittings were mostly 1.6 to 3 times too large."}, "notes": ["The gradients are for atoms at rest. Vzz is the tensor's principal value of largest size. A coupling is the size of eQVzz/h, for the isotope's tabulated quadrupole moment Q (Stone, IAEA, INDC(NDS)-0833, 2021). A site's number counts its element's sites in the structure's order.", "The gradient at Ni is less sure than the known error says. In our repeats of gradients over 0.3 × 10²¹ V/m² that passed our other checks, our DFT code's and VASP's sizes differed by over a quarter at 17 of 48 sites of Ni and 12 of 44 of Ir, against 4% of all others.", "Our tests had no ²H, and no ¹⁴N in a molecule. Where water or a CH₃, NH₃ or NH₄ group turns, a measured coupling is an average, and can be far smaller.", "The remaining notes are on the crystal's structure and ground state.", "In a compound of low-spin Fe, Co or Ni without moments, the gap in r²SCAN+U+rVV10 can be too wide as well as too narrow."], "caution": "Some of these results are doubtful; see the notes after them.", "structure": {"cell": {"a": 3.627, "b": 19.654, "c": 8.156, "beta": 104.91}, "sites": [["K", "4e", 0.0838, 0.2329, 0.6439], ["Ni", "2a", 0, 0, 0], ["C", "4e", 0.2347, 0.6325, 0.5653], ["C", "4e", 0.2724, 0.617, 0.3881], ["O", "4e", 0.0497, 0.5871, 0.7935], ["O", "4e", 0.1613, 0.5375, 0.1767], ["O", "4e", 0.3007, 0.6908, 0.6279], ["O", "4e", 0.3897, 0.6619, 0.3031], ["O", "4e", 0.3889, 0.1361, 0.4734], ["N", "4e", 0.1219, 0.578, 0.6334], ["N", "4e", 0.1574, 0.5549, 0.3426], ["H", "4e", 0.0789, 0.0111, 0.6699], ["H", "4e", 0.2937, 0.6029, 0.8769], ["H", "4e", 0.1978, 0.1002, 0.4384], ["H", "4e", 0.49, 0.142, 0.3712]], "relaxed_in": "r²SCAN+U+rVV10 (U = 2.4 eV on Ni)", "starting_structure": "a measured one from the Crystallography Open Database"}, "values": {"sites": {"K": {"Vzz_1e21_V_per_m2": -1.78, "asymmetry": 0.95, "isotope": "39K", "quadrupole_coupling_size_MHz": 2.59, "highest_NQR_line_MHz": 1.48}, "Ni": {"Vzz_1e21_V_per_m2": -22.6, "asymmetry": 0.09, "isotope": "61Ni", "quadrupole_coupling_size_MHz": 88.7, "highest_NQR_line_MHz": 44.4}, "C1": {"Vzz_1e21_V_per_m2": 2.59, "asymmetry": 0.34}, "C2": {"Vzz_1e21_V_per_m2": 2.09, "asymmetry": 0.61}, "O1": {"Vzz_1e21_V_per_m2": 21.2, "asymmetry": 0.72, "isotope": "17O", "quadrupole_coupling_size_MHz": 13.1, "highest_NQR_line_MHz": 3.64}, "O2": {"Vzz_1e21_V_per_m2": 21.3, "asymmetry": 0.74, "isotope": "17O", "quadrupole_coupling_size_MHz": 13.2, "highest_NQR_line_MHz": 3.64}, "O3": {"Vzz_1e21_V_per_m2": -12.6, "asymmetry": 0.75, "isotope": "17O", "quadrupole_coupling_size_MHz": 7.82, "highest_NQR_line_MHz": 2.16}, "O4": {"Vzz_1e21_V_per_m2": 11.6, "asymmetry": 0.97, "isotope": "17O", "quadrupole_coupling_size_MHz": 7.21, "highest_NQR_line_MHz": 1.92}, "O5": {"Vzz_1e21_V_per_m2": -11.9, "asymmetry": 0.86, "isotope": "17O", "quadrupole_coupling_size_MHz": 7.39, "highest_NQR_line_MHz": 2.0}, "N1": {"Vzz_1e21_V_per_m2": 11.8, "asymmetry": 0.36, "Vzz_axis": "towards a neighbouring O", "isotope": "14N", "quadrupole_coupling_size_MHz": 5.84, "highest_NQR_line_MHz": 4.9}, "N2": {"Vzz_1e21_V_per_m2": 10.9, "asymmetry": 0.22, "Vzz_axis": "towards a neighbouring O", "isotope": "14N", "quadrupole_coupling_size_MHz": 5.38, "highest_NQR_line_MHz": 4.33}, "H1": {"Vzz_1e21_V_per_m2": 2.68, "asymmetry": 0.27, "isotope": "2H", "quadrupole_coupling_size_MHz": 0.185, "highest_NQR_line_MHz": 0.151}, "H2": {"Vzz_1e21_V_per_m2": 2.22, "asymmetry": 0.22, "isotope": "2H", "quadrupole_coupling_size_MHz": 0.153, "highest_NQR_line_MHz": 0.124}, "H3": {"Vzz_1e21_V_per_m2": 3.6, "asymmetry": 0.11, "isotope": "2H", "quadrupole_coupling_size_MHz": 0.249, "highest_NQR_line_MHz": 0.193}, "H4": {"Vzz_1e21_V_per_m2": 2.7, "asymmetry": 0.14, "isotope": "2H", "quadrupole_coupling_size_MHz": 0.187, "highest_NQR_line_MHz": 0.146}}}, "ground_state": {"method": "r²SCAN+U+rVV10", "program": "our DFT code", "energy_above_hull_meV_per_atom": 329, "magnetic_order": "none"}, "notes_on_the_results": {"notes": ["By Löwdin's projections, N1's p orbital along the axis of Vzz holds 0.92 electrons, and the two across it 1.46 each on average; N2's p orbital along the axis of Vzz holds 0.93 electrons, and the two across it 1.44 each on average. These counts move charge from anions to cations, so they compare only between sites with like neighbours, and to about 0.03 electron. In our tests such counts followed large changes of a gradient, but not always those of about 10%.", "Where the asymmetry is near 1, Vzz's sign and axis say little."]}, "run_times": {"this_property": ["Our DFT code, r²SCAN+U+rVV10 single point with electric field gradients (58 atoms, 88 k-points): 55 s on 16 vCPUs (AMD EPYC).", "Our DFT code, r²SCAN+U+rVV10 single point (58 atoms, 88 k-points): 70 s on 16 vCPUs (AMD EPYC).", "Together these used 33 vCPU-minutes."]}}